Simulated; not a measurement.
{"formula": "MgIrSn", "space_group": "F-43m", "property": "plasma frequency and Fermi velocity", "method": {"name": "r²SCAN", "program": "The DFT code and BoltzTraP2 26.3.1", "known_error": "In our tests on 28 metals, its plasma frequencies missed the measured ones by 13% in the median and were mostly too high, most of all in the magnets Fe and FeSn, at 1.7 and 2.6 times the measured."}, "notes": ["BoltzTraP2 interpolated the bands from 120 irreducible k-points. The sums over the Fermi surface are at 300 K, without spin–orbit coupling. The plasma frequency is Drude's, unscreened. All electrons are taken to have one mean free path λ, which isn't calculated. Correlations that make electrons heavier are left out."], "values": {"plasma_frequency_eV": 6.7, "rms_fermi_velocity_1e5_m_per_s": 8.39, "resistivity_times_mean_free_path_1e-16_ohm_m2": 9.84}, "structure": {"cell": {"a": 6.236}, "sites": [["Mg", "4a", 0, 0, 0], ["Ir", "4c", 0.25, 0.25, 0.25], ["Sn", "4b", 0.5, 0.5, 0.5]], "relaxed_in": "r²SCAN", "starting_structure": "a calculated one from the Open Quantum Materials Database"}, "ground_state": {"method": "r²SCAN", "program": "dft", "energy_above_hull_meV_per_atom": 11, "magnetic_order": "none"}, "notes_on_the_results": {"notes": ["On their own k-mesh, these sums have 0.49 states per eV and atom at the Fermi level."]}, "run_times": {"this_property": ["r²SCAN single point with band energies, 3 runs (3 atoms, 9×9×9 k-mesh): from 9 s (bands at 56 k-points) to 14 s (bands at 320 k-points) on 4 vCPUs (AMD EPYC), summing to 33 s.", "BoltzTraP2, band interpolation and Boltzmann transport, 2 runs (3 atoms, 3 bands): 10 s (56 irreducible k-points) and 11 s (120 irreducible k-points) on 4 vCPUs (AMD EPYC).", "Together these used 3.6 vCPU-minutes."]}}